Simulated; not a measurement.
{"formula": "Mg2Ni3Si2", "space_group": "Pmma", "property": "relaxed structure and formation energy", "method": {"name": "r²SCAN", "program": "dft", "known_error": "On alloys and other crystals with few anions or none in our tests, it missed measured formation enthalpies by 0.05 eV per atom and volumes by 1.5% on average. Its competing phases and elements may have used any of our builds. Put on one zero, their energies agreed within 0.13 meV per atom in nine of ten, but about one magnetic run in fifty ended in another state."}, "notes": ["The hull is built from a list of measured and predicted phases of these elements, in the same method. Most of those were relaxed by a learned potential and then loosely by DFT, which in a few left the potential's cell as it was.", "In our tests the cohesive energies of 22 transition metals missed by 0.4 eV per atom on average, and a compound carries its elements' errors in proportion.", "The states at the Fermi level are averaged over about 0.1 eV.", "A label such as Mg1 counts that element's sites, in the structure's order.", "The formation energy is relative to hcp Mg, ferromagnetic fcc Ni and diamond Si.", "Our list of phases has no other structure of this formula, so none was compared."], "values": {"formation_energy_eV_per_atom": -0.414, "energy_above_hull_meV_per_atom": 60, "cohesive_energy_eV_per_atom": 4.23, "band_gap_eV": 0.0, "states_at_fermi_level_per_eV_per_atom": 0.37, "unenhanced_sommerfeld_coefficient_mJ_per_K2_per_mol_of_atoms": 0.88, "density_g_per_cm3": 4.72, "volume_Å3_per_atom": 14.11, "magnetic_order": "none", "dimensions_of_bonding": 3, "is_polar": false, "nearest_neighbours_Å": {"Ni–Si": 2.26, "Mg–Ni": 2.55}, "neighbours": {"Mg1": "6 Ni (2 at 2.72 and 4 at 2.75 Å) and 6 Si (4 at 2.86 and 2 at 3.08 Å)", "Mg2": "6 Ni (2 at 2.55, 2 at 2.59 and 2 at 2.87 Å) and 5 Si (1 at 2.66 and 4 at 2.95 Å) [1 more Si at 3.50 Å]", "Ni1": "4 Si (2 at 2.34 and 2 at 2.50 Å), 4 Ni at 2.52 Å and 4 Mg (2 at 2.72 and 2 at 2.87 Å)", "Ni2": "3 Si (1 at 2.26 and 2 at 2.27 Å), 3 Ni (1 at 2.48 and 2 at 2.52 Å) and 4 Mg (1 at 2.55, 1 at 2.59 and 2 at 2.75 Å)", "Si1": "6 Ni (4 at 2.27 and 2 at 2.50 Å) and 6 Mg (4 at 2.95 and 2 at 3.08 Å) [distorted icosahedron]", "Si2": "4 Ni (2 at 2.26 and 2 at 2.34 Å) and 5 Mg (1 at 2.66 and 4 at 2.86 Å)"}, "shortest_distances_of_other_pairs_Å": {"Mg–Mg": 3.64, "Si–Si": 3.81}, "lowest_mixture_of_other_formulas": [{"formula": "Mg6Ni16Si7", "space_group": "Fm-3m", "share_of_atoms": 0.46, "formation_energy_eV_per_atom": -0.534, "structure_is_from": "the Materials Project"}, {"formula": "MgNiSi", "space_group": "Pnma", "share_of_atoms": 0.429, "formation_energy_eV_per_atom": -0.431, "structure_is_by_analogy": true}, {"formula": "Mg3Ni2Si2", "space_group": "Pbcm", "share_of_atoms": 0.111, "formation_energy_eV_per_atom": -0.386, "structure_is_from": "Alexandria"}], "energy_above_that_mixture_meV_per_atom": 60}, "structure": {"cell": {"a": 8.411, "b": 3.81, "c": 6.165}, "sites": [["Mg", "2a", 0, 0, 0], ["Mg", "2f", 0.25, 0.5, 0.3706], ["Ni", "2e", 0.25, 0, 0.7193], ["Ni", "4j", 0.0552, 0.5, 0.6867], ["Si", "2c", 0, 0, 0.5], ["Si", "2f", 0.25, 0.5, 0.9387]], "relaxed_in": "r²SCAN", "before_relaxation": {"source": "a guess, made by putting other elements into a structure that a learned potential had relaxed, and scaling its cell", "space_group": "Pmma", "cell": {"a": 8.514, "b": 3.629, "c": 6.495}, "sites": [["Mg", "2a", 0, 0, 0], ["Mg", "2f", 0.25, 0.5, 0.3262], ["Ni", "2e", 0.25, 0, 0.6823], ["Ni", "4j", 0.0696, 0.5, 0.6549], ["Si", "2c", 0, 0, 0.5], ["Si", "2f", 0.25, 0.5, 0.8806]]}}, "notes_on_the_results": {"notes": ["DFT reaches this structure both by itself and after a learned potential has taken the relaxation's first steps. No distortion of lower symmetry was looked for, except any that an order of spins or orbitals brings, so the crystal may be unstable against one.", "No lower state came from starting with parallel spins."]}, "run_times": {"relaxation_and_ground_state": ["The learned potential PET-OMat, first guess at the structure, which DFT may not use (14 atoms): 9 s on 4 vCPUs (AMD EPYC).", "r²SCAN single point, 5 runs (14 atoms): from 12 s (168 k-points, light settings) to 21 s (168 k-points, spin-polarised, light settings) on 4 vCPUs (AMD EPYC), summing to 82 s.", "r²SCAN single point (14 atoms, 432 k-points): 11 s on 16 vCPUs (AMD EPYC).", "r²SCAN relaxation, 3 runs (14 atoms): from 13 s (200 k-points, 6 steps) to 39 s (432 k-points, 5 steps) on 16 vCPUs, summing to 66 s.", "r²SCAN single point with band energies (14 atoms, 240 k-points, bands at 219 k-points): 14 s on 16 vCPUs (AMD EPYC).", "Together these used 30 vCPU-minutes."]}}